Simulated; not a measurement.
{"property": "capture of carriers at a defect's level", "host": "α-Al₂O₃", "formula": "Al2O3", "space_group": "R-3c", "defect": "Te on a site of O", "symbol": "Te_O", "level": "(0/-1)", "series": ["Capture at the levels of Te_O in α-Al₂O₃", "Capture at the (0/-1) level of Te_O in α-Al₂O₃, alone and with a neighbouring defect", "Capture at the (0/-1) level of defects on a site of O in α-Al₂O₃", "Capture at the (0/-1) level of Te on an anion's site, in several hosts"], "method": "Every value is calculated by DFT, and not measured, in our plane-wave PAW DFT code. Each is under its method's name: the screened hybrid HSE06; DD-r²SCAN, which is r²SCAN with a share of 1/ε∞ = 0.322 of unscreened exact exchange; the middle-range hybrid HISS; or plain r²SCAN, whose gap is too narrow. The cell has 190 sites, on r²SCAN's lattice, with one mean-value k-point and smooth cutoffs centred on 510 eV (HSE06 and HISS) and 540 eV (DD-r²SCAN and r²SCAN). Each charge's start came from a search of many sites, shapes and spins in r²SCAN and HSE06. HSE06 relaxed those starts. To find two states that a downhill path joins, one charge's structure is then given the other charge and relaxed. Each method relaxed both states at those spins, and followed each along the line through the minima, with closed shells kept unpolarised. Lower electronic states were searched for at both minima's structures, and not at the other points. The points take a looser SCF tolerance than the default, which moved a test's energy by under 0.2 meV. Where the carrier leaves its orbital on the defect, the difference of the two curves is extended as a straight line. Levels have Kumagai and Oba's correction (Phys. Rev. B 89, 195205), and count from that method's own band edges. The ions beyond the cell are added, as a second vibration that a point charge displaces, to the relaxation energies, Huang–Rhys factors, light, barriers and cross-sections. Cross-sections follow Alkauskas, Yan and Van de Walle (Phys. Rev. B 90, 075202), on each method's anharmonic curves. All take HSE06's electron–phonon coupling with the bands within 26 meV of the edge, uncorrected for the cell's charge, and a point charge's Sommerfeld factor at HSE06's harmonic mean mass. That analysis is by our own code. There is no spin–orbit coupling, dispersion term, vibrational entropy or narrowing of the gap by vibrations.", "lab_check": {"result": "This kind missed most of the marks that were set before it was compared with measurements. Only its levels passed. The figures are HSE06's, mostly for Si, Ge and GaN, and no gate oxide or silicon nitride was checked.", "levels": "Passed in HSE06 and DD-r²SCAN, and missed in the other two. 55 of 57 were found, and missed by 0.13 eV on average (10% of the gap), and by up to 0.67. DD-r²SCAN's missed by 0.13, HISS's by 0.18 and r²SCAN's by 0.28. Differences within a host missed by 0.14 eV, which is 90% of their mean size, though those over 0.2 eV had the right sign in 93% of pairs. The only three in oxides (Ga₂O₃ and ZnO) were all about 0.4 eV too shallow (34 to 71% of their depth). HSE06's gaps of GaN and AlN are 8% too narrow, and the other hybrids' 5 to 16% too wide. Oxides' gaps may be further off.", "relaxation_energies": "Missed. 20 were too large by 0.17 eV on average (53% of the measured mean), as an offset and not a factor, and the other hybrids' were larger still. In GaN about 0.07 eV of that comes from how the measured ones are defined. Changes within a host were good to 28%, and those over 0.1 eV had the right sign in 96% of pairs. Ten phonon energies were 37% too low, largely as they leave out the ions beyond the cell.", "light": "Missed. All 16 energies were too low, by 0.45 eV on average (17%; DD-r²SCAN's missed by 12% and HISS's by 11%) and by up to 1.3 in ZnO, though changes over 0.2 eV within a host all had the right sign. Ten widths in GaN were within 11% on average, but their order was unreliable.", "cross_sections": "Missed badly. 30 of 44 got a value. The 16 that release under three times their relaxation energy were off by a median factor of 10, and by up to 10⁵. The other 14 were off by a median factor of about 6,000, and by up to 10¹⁰ or more, nearly all too low, as were all 7 at attractive centres.", "barriers": "Missed. The cross-sections' own had a value for only 11, which missed by 0.02 eV on average, or as much as their size. Of the 16 classical barriers on the curves, 8 were under 0.1 eV, and the rest were 0.12 to 2.3 eV. So a high barrier or a small cross-section here doesn't show that the real capture is slow."}, "known_error": "A random sample, of 69 levels of 25 defects, was repeated in HSE06 in a cell about twice as large, at one k-point. In gaps over 2 eV the levels moved by 0.3% of the gap on average, the relaxation energies by 1.5% of their mean and the barriers by 5% of theirs. In narrower gaps those were 1.3%, 7% and 27%, the last mostly in a few cases. Cross-sections typically moved under twofold, but at worst by over 10⁵ (in Ge). By the later, fuller set of those repeats, about one in nine distances between the minima, and one in seven Huang–Rhys factors, moved by 10% or more. Searching 26 crossings in all coordinates changed their barriers by about 20% of their mean, and lowered 5 by over 0.1 eV. In a small cell, VASP's HSE06 repeated 172 sums of the two relaxation energies to 0.3% of their mean in the wider gaps, and to 0.5% in the narrower. In one more it ended in another electronic state, and was 55% higher. A barrier that rests on an extended curve is rough. Searching 47 defects again, with three times the random moves, found a state that was over 0.1 eV lower at 5 of their 154 stable charges (3%), all in oxides.", "definitions": "Q is the mass-weighted distance along the straight line from the higher charge's minimum (x = 0) to the lower's (x = 1). A charge's relaxation energy is its energy at the other's structure above its own minimum. Its phonon energy is from the cell's curvature along Q about that minimum, and its Huang–Rhys factor counts the phonons in its relaxation. A barrier on the curves is the least classical energy at which the two states meet, with the carrier at its band's edge. Tunnelling or a crossing off the line can make a real activation energy far lower, and a repulsive centre's field adds to it. Marcus's is (released − λ)²/4λ, for the mean relaxation energy λ, where the two are within twofold. A capture is inverted if it releases more than the final charge's relaxation energy. Light's energies are vertical ones, between the level and that band's edge. They're given where they lie in the gap and both charges keep the carrier on the defect, and don't show that it glows. A width is at half height, for a Gaussian. It takes one vibration along the line for all those in the cell, and so is narrower than they would give wherever soft and stiff ones both take part. A cross-section is for direct capture by many phonons alone, into one final structure, and is the coefficient over √(3kT/m), with the density-of-states mass. It leaves out capture through excited or hydrogen-like states, other vibrations, Auger capture and light, so a real one can be far larger. The carrier is taken to be in its band, though many oxides trap holes by themselves. A host's atom between the sites, with an empty site beside it, has sometimes just swung aside by about 1 Å, with its bonds whole. A small v is a vacancy.", "notes_with_values_in_HSE06_unless_they_name_another_method": ["Some of these results are doubtful; see the notes after them."], "band_gap_eV": {"HSE06": 8.11, "DD-r²SCAN": 10.15, "HISS": 9.45, "r²SCAN": 7.15}, "level_above_valence_band_eV": {"HSE06": 7.97, "DD-r²SCAN": 9.07, "HISS": 8.75, "r²SCAN": 7.15}, "distance_between_the_minima_u½Å": {"HSE06": 6.9, "DD-r²SCAN": 6.88, "HISS": 6.85, "r²SCAN": 6.86}, "longest_move_of_an_atom_Å": {"HSE06": 0.83, "DD-r²SCAN": 0.82, "HISS": 0.82, "r²SCAN": 0.82}, "part_of_each_relaxation_energy_from_ions_beyond_the_cell_eV": 0.39, "states": [{"charge": 0, "net_spin_μB": 0, "structure_in_HSE06": "One Te lies on a 4-fold site of O, with 4 Al at 2.27 to 2.36 Å and 8 O at 2.78 to 2.88 Å. Only an atom's twelve nearest neighbours are counted, and others may be as near as the last.", "relaxation_energy_eV": {"HSE06": 2.62, "DD-r²SCAN": 2.76, "HISS": 2.8, "r²SCAN": 2.63}, "phonon_energy_meV": {"HSE06": 27, "DD-r²SCAN": 27, "HISS": 27, "r²SCAN": 27}, "Huang_Rhys_factor": {"HSE06": 86.0, "DD-r²SCAN": 92.0, "HISS": 92.0, "r²SCAN": 86.0}}, {"charge": -1, "net_spin_μB": 1, "structure_in_HSE06": "One Al lies between the sites, with 3 O at 1.79 to 1.84 Å and 1 Te at 2.48 Å. One Te lies on a 4-fold site of O, with 4 Al at 2.29 to 2.48 Å and 6 O at 2.70 to 2.96 Å. A 6-fold site of Al is empty, 1.04 Å from the Al and 1.75 Å from the Te. Those two atoms are 2.48 Å apart.", "relaxation_is_a_rough_one_from_an_extended_curve_in": "HSE06, DD-r²SCAN, HISS and r²SCAN", "relaxation_energy_eV": {"HSE06": 2.7, "DD-r²SCAN": 3.49, "HISS": 3.52, "r²SCAN": 3.07}, "phonon_energy_meV": {"HSE06": 30, "DD-r²SCAN": 32, "HISS": 32, "r²SCAN": 30}, "Huang_Rhys_factor": {"HSE06": 80.0, "DD-r²SCAN": 100.0, "HISS": 100.0, "r²SCAN": 92.0}}], "electron_capture": {"reaction": "Te_O(0) + e⁻ → Te_O(-1)", "centre": "neutral", "energy_released_eV": {"HSE06": 0.15, "DD-r²SCAN": 1.08, "HISS": 0.7, "r²SCAN": 0.0}, "barrier_rests_on_an_extended_curve_in": "HSE06, DD-r²SCAN, HISS and r²SCAN", "Marcus's_barrier_eV": {"HSE06": 0.59, "DD-r²SCAN": 0.33, "HISS": 0.48, "r²SCAN": 0.71}, "absorbed_light_that_frees_the_carrier_eV": {"HSE06": 2.77, "DD-r²SCAN": 3.85, "HISS": 3.5, "r²SCAN": 2.63}, "direct_multiphonon_cross_section_at_300_K_cm²": {"HSE06": "under 1e-24", "DD-r²SCAN": 2.3e-20, "HISS": 7.7e-23, "r²SCAN": "under 1e-24"}, "in_HSE06": {"coupling_eV_per_u½Å": 0.13, "coupling_taken_at": "Te_O(-1)", "Sommerfeld_factor_at_300_K": 1.0}}, "hole_capture": {"reaction": "Te_O(-1) + h⁺ → Te_O(0)", "centre": "attractive", "energy_released_eV": {"HSE06": 7.97, "DD-r²SCAN": 9.07, "HISS": 8.75, "r²SCAN": 7.15}, "barrier_on_the_curves_eV": {"HSE06": "over 2.5", "DD-r²SCAN": "over 2.5", "HISS": "over 2.5", "r²SCAN": "over 2.5"}, "Marcus's_barrier_eV": {"HSE06": "over 2.5", "DD-r²SCAN": "over 2.5", "HISS": 2.47, "r²SCAN": 1.63}, "emitted_light_eV": {"HSE06": 5.35, "DD-r²SCAN": 6.3, "HISS": 5.94, "r²SCAN": 4.52}, "its_width_at_0_K_eV": {"HSE06": 0.66, "DD-r²SCAN": 0.68, "HISS": 0.68, "r²SCAN": 0.66}, "doubts_on_the_cross_section": "In HSE06 the capture releases over three times its relaxation energy, where one vibration gives far too little, and other routes usually take over. An attractive centre often captures much faster through its hydrogen-like states.", "direct_multiphonon_cross_section_at_300_K_cm²": {"HSE06": "under 1e-24", "DD-r²SCAN": "under 1e-24", "HISS": "under 1e-24", "r²SCAN": "under 1e-24"}, "in_HSE06": {"coupling_eV_per_u½Å": 0.0076, "coupling_taken_at": "Te_O(-1)", "Sommerfeld_factor_at_300_K": 15.0}}, "agreement_between_methods": {"the_level_lies": {"in the gap's upper half": "HSE06, DD-r²SCAN and HISS", "outside the gap": "r²SCAN"}, "the_lower_barrier_on_the_curves_is": {"the electron's": "HSE06, DD-r²SCAN, HISS and r²SCAN"}, "the_electron's_capture_is": {"not inverted": "HSE06, DD-r²SCAN, HISS and r²SCAN"}, "the_hole's_capture_is": {"inverted": "HSE06, DD-r²SCAN, HISS and r²SCAN"}, "range_of_λ_among_the_hybrids_as_percent_of_its_mean": 17}, "atoms_in_HSE06": {"orbital_that_takes_the_carrier": "By Löwdin's projections at x = 0.57 and one k-point, which can make like atoms differ, it has 29% on Al4 (mostly p) and 13% on Al6 (mostly p), and 11% on the half of the atoms that is furthest from the defect.", "bonds_and_near_distances_that_change_most_Å_from_0_to_-1": ["O2–Al4 2.050 → 3.086", "Al4–Al6 3.64 → 2.69", "O3–Al4 2.259 → 3.084", "Al3–O2 2.251 → 1.972", "Al1–O4 2.330 → 2.106", "Al5–Te1 3.298 → 3.098", "O1–Al1 2.148 → 2.007"], "columns": "atom | place at x = 0, in Å from the defect's middle | move to x = 1, in Å | moments at x = 0 and 1, in μB | Bader charges likewise", "nearest_atoms": ["Te1 | 0.00 0.00 0.00 | 0.11 -0.23 0.25 | 0.00 0.00 | -1.45 -1.43", "Al1 | -2.07 0.04 -0.93 | 0.22 -0.07 -0.05 | 0.00 0.00 | 2.53 2.53", "Al2 | 1.01 1.81 0.93 | 0.01 -0.04 -0.02 | 0.00 0.00 | 2.53 2.52", "Al3 | 0.79 -1.59 -1.55 | 0.11 -0.04 0.09 | 0.00 0.00 | 2.54 2.54", "Al4 | 0.98 -1.48 1.55 | -0.15 0.13 0.80 | 0.00 0.30 | 2.54 1.91", "O1 | -0.95 1.27 -2.29 | 0.06 -0.05 0.07 | 0.00 0.00 | -1.72 -1.73", "O2 | 2.38 -1.49 0.05 | 0.09 -0.06 -0.30 | 0.00 0.00 | -1.72 -1.71", "O3 | 0.10 -2.81 -0.05 | -0.08 -0.07 -0.15 | 0.00 0.00 | -1.72 -1.70", "O4 | -0.88 -1.39 -2.34 | 0.01 0.04 0.04 | 0.00 0.00 | -1.72 -1.72", "Al5 | -1.52 -2.81 0.82 | 0.03 -0.02 -0.04 | 0.00 0.00 | 2.59 2.59", "O5 | -0.09 -0.06 4.35 | -0.07 0.13 0.04 | 0.00 0.08 | -1.73 -1.75", "O6 | 2.51 -1.34 4.38 | 0.12 0.03 0.02 | 0.00 0.08 | -1.73 -1.75", "O7 | 0.11 -2.93 4.34 | -0.10 -0.10 0.02 | 0.00 0.08 | -1.73 -1.75", "Al6 | 0.84 -1.44 5.18 | -0.01 0.01 -0.14 | 0.00 0.17 | 2.59 2.52"]}, "curves_in_HSE06": {"columns": "x | Q in u½Å | the cell's energy in eV above its own minimum, of Te_O(0) | of Te_O(-1). Brackets mark a point that the curve leaves out, as one charge's electrons are changing their state there or before it, and a dash one that wasn't obtained.", "points": ["-0.56 | -3.90 | 2.661 | (3.257)", "-0.45 | -3.12 | 1.456 | (2.067)", "-0.33 | -2.27 | 0.648 | (1.273)", "-0.21 | -1.48 | 0.237 | (0.871)", "0.00 | 0.00 | 0.000 | (0.640)", "0.14 | 0.99 | 0.067 | (0.695)", "0.29 | 1.97 | 0.233 | (0.809)", "0.43 | 2.96 | 0.465 | (0.837)", "0.57 | 3.94 | 0.759 | 0.641", "0.71 | 4.93 | 1.129 | 0.342", "0.86 | 5.91 | 1.605 | 0.097", "1.00 | 6.90 | 2.223 | 0.000", "1.18 | 8.12 | 3.249 | 0.181", "1.32 | 9.09 | 4.315 | 0.626", "1.46 | 10.08 | 5.703 | 1.428", "1.60 | 11.06 | 7.391 | 2.636"]}, "host_crystal": {"primitive_cell_Å": ["-4.7596 0.0000 0.0000", "2.3798 -4.1219 0.0000", "-2.3798 1.3740 4.3321"], "supercell_matrix": [[-2, -3, -1], [0, 2, -1], [3, 0, -1]], "nearest_image_Å": 12.7, "means_over_directions_in_r²SCAN": {"optical_permittivity": 3.1, "static_permittivity": 10.1, "mean_longitudinal_optical_phonon_meV": 108}, "masses_of_one_band_and_valley_in_HSE06": {"electron": {"density_of_states": 0.38, "harmonic_mean": 0.38}, "hole": {"density_of_states": 2.1, "harmonic_mean": 0.9}}}, "notes_on_the_results": {"notes_with_values_in_HSE06_unless_they_name_another_method": ["Te_O(-1) is never the lowest charge (a negative U), by at least 0.16 eV: 0 and -2 are equal at 7.80 eV from the valence band's edge.", "In HSE06, DD-r²SCAN, HISS and r²SCAN an atom moves by over 0.6 Å, so one straight vibration describes the change only roughly.", "In r²SCAN the level lies outside the gap, so one of the two charges would give up its carrier to a band."]}, "run_times": ["HSE06 relaxation and search for lower electronic states in our DFT code, 3 runs (190 atoms): 18 to 21 s each on one H100.", "HSE06 in our DFT code: both charges' relaxations, the points of both curves, and the searches for lower electronic states (190 atoms): 154 s on one H100.", "HSE06 relaxation of the perfect supercell, and band edges in the primitive cell, in our DFT code (190 atoms): 22 s on one H200.", "HSE06 electron–phonon couplings with the band edges in our DFT code (190 atoms): 76 s on one H100.", "DD-r²SCAN in our DFT code: both charges' relaxations, the points of both curves, and the searches for lower electronic states (190 atoms): 292 s on one H100.", "DD-r²SCAN relaxation of the perfect supercell, and band edges in the primitive cell, in our DFT code (190 atoms): 14 s on one H200.", "HISS in our DFT code: both charges' relaxations, the points of both curves, and the searches for lower electronic states (190 atoms): 329 s on one H100.", "HISS relaxation of the perfect supercell, and band edges in the primitive cell, in our DFT code (190 atoms): 28 s on one H200.", "r²SCAN in our DFT code: both charges' relaxations, the points of both curves, and the searches for lower electronic states (190 atoms): 715 s on 32 vCPUs (AMD EPYC 9755).", "r²SCAN relaxation of the perfect supercell, and band edges in the primitive cell, in our DFT code (190 atoms): 12 s on 32 vCPUs (AMD EPYC)."]}